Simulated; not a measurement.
{"formula": "Zr4SbAsP2", "space_group": "P-6m2", "property": "Mössbauer parameters", "of": {"nucleus": "121Sb"}, "method": {"name": "r²SCAN", "program": "dft", "known_error": "In our tests its isomer shifts missed 16 measured ones by 0.5 mm/s on average, and its quadrupole couplings missed 83 measured ones of various elements, three of them Sb's, by 10% in the median."}, "notes": ["The parameters are for atoms at rest. Velocities are for the γ ray of 37.13 keV. The coupling is eQVzz, for the ground level's tabulated quadrupole moment Q of −543 mb (Stone, IAEA, INDC(NDS)-0833, 2021).", "The isomer shift is against InSb, from the density at the nucleus by a straight line that is fitted to the measured shifts of 16 sites. In our tests that line put InSb itself at +0.47 mm/s, and not at zero. How well it ranks similar crystals hasn't been tested.", "Spin–orbit coupling is left out, which can move the gradients at and beside Sb. In our tests it moved some heavy elements' by next to nothing, and Bi's in Bi₂Se₃ by over half."], "values": {"sites": {"Sb": {"isomer_shift_mm_per_s": 1.26, "quadrupole_coupling_mm_per_s": 2.04, "Vzz_1e21_V_per_m2": -4.65, "asymmetry": 0, "Vzz_axis": "along c"}}}, "structure": {"cell": {"a": 3.795, "c": 13.062}, "sites": [["Zr", "2g", 0, 0, 0.3661], ["Zr", "2h", "1/3", "2/3", 0.1517], ["Sb", "1a", 0, 0, 0], ["As", "1d", "1/3", "2/3", 0.5], ["P", "2i", "2/3", "1/3", 0.258]], "relaxed_in": "r²SCAN", "starting_structure": "a calculated one from the Open Quantum Materials Database"}, "ground_state": {"method": "r²SCAN", "program": "dft", "energy_above_hull_meV_per_atom": 3, "magnetic_order": "none"}, "notes_on_the_results": {"notes": ["By Löwdin's projections, Sb's valence shell holds 1.54 s and 3.73 p electrons, of which the p orbital along the axis of Vzz holds 1.29 electrons, and the two across it 1.22 each on average. These counts move charge from anions to cations, so they compare only between sites with like neighbours, and to about 0.03 electron. In our tests an imbalance of under 0.2 electron followed the gradient poorly. In a few test crystals an s electron was worth about −19 mm/s of shift, and a p electron +1."]}, "run_times": {"this_property": ["r²SCAN single point with electric field gradients (8 atoms, 3,388 k-points): 15 s on 16 vCPUs (AMD EPYC).", "r²SCAN single point with electric field gradients (8 atoms, 1,445 k-points): 24 s on 4 vCPUs (AMD EPYC).", "r²SCAN single point (8 atoms, 676 k-points): 24 s on 4 vCPUs (AMD EPYC).", "Together these used 7.2 vCPU-minutes."]}}